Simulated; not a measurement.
{"formula": "C4H5N3O5", "space_group": "Cmc2_1", "property": "effective masses", "method": {"name": "r²SCAN+rVV10 without spin–orbit coupling or phonons, as the bare bands' conductivity masses, averaged over each edge's carriers at 300 K", "program": "The DFT code and BoltzTraP2 26.3.1"}, "notes": ["A carrier's mass is the harmonic mean over directions.", "The distance to the next band is the least at one k-point, among the states within 0.1 eV of the edge.", "Values are capped at 50 mₑ. A heavier mass is only rough, and the interpolation's noise can make it far too light.", "Coordinates of k are in the reciprocal axes of the conventional cell.", "The remaining notes are on the crystal's structure and ground state.", "In a crystal of molecules, the gap in r²SCAN+rVV10 was typically 35 to 45% narrower than by G₀W₀ in our tests."], "structure": {"cell": {"a": 5.858, "b": 14.132, "c": 7.52}, "sites": [["C", "4a", 0, 0.0701, 0], ["C", "4a", 0, 0.2158, 0.1756], ["C", "4a", 0, 0.2208, 0.8375], ["C", "4a", 0, 0.2706, 0.0094], ["H", "4a", 0, 0.0811, 0.2734], ["H", "4a", 0, 0.088, 0.7283], ["H", "4a", 0, 0.3642, 0.4059], ["H", "4a", 0, 0.3882, 0.607], ["H", "4a", 0, 0.4827, 0.9343], ["O", "4a", 0, 0.0169, 0.497], ["O", "4a", 0, 0.2501, 0.3247], ["O", "4a", 0, 0.259, 0.6925], ["O", "4a", 0, 0.4143, 0.8878], ["O", "4a", 0, 0.4174, 0.49], ["N", "4a", 0, 0.1192, 0.1569], ["N", "4a", 0, 0.1231, 0.8476], ["N", "4a", 0, 0.3617, 0.0329]], "relaxed_in": "r²SCAN+rVV10", "starting_structure": "a measured one from the Crystallography Open Database"}, "values": {"electron_mass_mₑ": 3.8, "electron_masses_by_direction_mₑ": {"along c": 2.1, "along a": 3.5, "along b": 41}, "electron_density_of_states_mass_mₑ": 4.7, "effective_density_of_conduction_states_at_300_K_per_cm3": 2.6e+20, "conduction_bottom_at": "zone-boundary point k = (0, 1, 0)", "distance_to_the_next_conduction_band_eV": 0.48, "hole_mass_mₑ": 4.0, "hole_masses_by_direction_mₑ": {"along c": 1.9, "along b": 4.6, "along a": "over 50"}, "hole_density_of_states_mass_mₑ": 7.8, "effective_density_of_valence_states_at_300_K_per_cm3": 5.4e+20, "valence_top_at": "Γ", "distance_to_the_next_valence_band_eV": 0.03}, "ground_state": {"method": "r²SCAN+rVV10", "program": "dft", "energy_above_hull_meV_per_atom": 207, "magnetic_order": "none"}, "notes_on_the_results": {"notes": ["Holes, whose edge lies at Γ: 1.90 mₑ along c, 4.60 along b and 140 along a, with a harmonic mean of 4.00. Their density-of-states mass, with all bands and valleys, is 7.76 mₑ. At the edge's own wavevector, the next band lies 0.21 eV lower. Among the states within 0.1 eV of the edge, that vertical distance falls to about 0.03 eV.", "The remaining notes are on the crystal's structure and ground state.", "Its volume ends 5% smaller than in the measured structure from which it began. The calculation leaves out thermal and zero-point expansion."], "on_the_method": {"known_error": "We have no test on crystals of molecules or on bands as narrow as its electrons' and holes', whose masses depend strongly on the functional, and whose real carriers often hop as small polarons."}}, "run_times": {"this_property": ["r²SCAN+rVV10 single point with band energies, 5 runs (34 atoms, 36 k-points): from 10 s (bands at 37 k-points) to 37 s (bands at 320 k-points) on 16 vCPUs (AMD EPYC), summing to 2.1 min.", "r²SCAN+rVV10 single point with band energies (34 atoms, 36 k-points, bands at 1 k-point): 12 s on 4 vCPUs (AMD EPYC).", "BoltzTraP2, band interpolation and Boltzmann transport (34 atoms, 4 bands, 447 irreducible k-points): 6 s on 4 vCPUs (AMD EPYC).", "Together these used 35 vCPU-minutes."]}}